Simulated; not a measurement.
{"formula": "MgCoTeO6", "space_group": "P312", "property": "effective masses", "method": {"name": "r²SCAN+U without spin–orbit coupling or phonons, as the bare bands' conductivity masses, averaged over each edge's carriers at 300 K", "program": "The DFT code and BoltzTraP2 26.3.1"}, "notes": ["A carrier's mass is the harmonic mean over directions.", "The distance to the next band is the least at one k-point, among the states within 0.1 eV of the edge.", "The masses are averaged over magnetic domains.", "The moments are held in their order, which a real crystal may have lost at 300 K. Another order, even of nearly the same energy, can halve or double a heavy mass.", "These masses can depend strongly on the U, and with the same U two codes differed by a quarter in one of our tests. Real carriers in such a crystal may hop as small polarons, which are left out.", "The remaining notes are on the crystal's structure and ground state.", "In our tests on oxides, the gap in r²SCAN with a U missed measured ones by 0.5 eV on average, and was about as often too wide as too narrow.", "r²SCAN+U can choose the wrong magnetic order, or give one to a crystal that really has none."], "caution": "Some of these results are doubtful; see the notes after them.", "structure": {"cell": {"a": 4.928, "c": 4.519}, "sites": [["Mg", "1a", 0, 0, 0], ["Co", "1d", "1/3", "2/3", 0.5], ["Te", "1f", "2/3", "1/3", 0.5], ["O", "6l", 0.0077, 0.3581, 0.7282]], "relaxed_in": "r²SCAN+U (U = 2.3 eV on Co)", "starting_structure": "a guess, made by putting other elements into a structure that a learned potential had relaxed, and scaling its cell"}, "values": {"electron_mass_mₑ": 4.7, "electron_masses_by_direction_mₑ": {"in the ab plane": 3.6, "along c": 11}, "electron_density_of_states_mass_mₑ": 4.3, "effective_density_of_conduction_states_at_300_K_per_cm3": 2.2e+20, "distance_to_the_next_conduction_band_of_its_spin_eV": 0.51, "hole_mass_mₑ": 4.1, "hole_masses_by_direction_mₑ": {"in the ab plane": 5.6, "along c": 2.6}, "hole_density_of_states_mass_mₑ": 10, "effective_density_of_valence_states_at_300_K_per_cm3": 8.4e+20, "distance_to_the_next_valence_band_of_its_spin_eV": 0.09}, "ground_state": {"method": "r²SCAN+U", "program": "dft", "energy_above_hull_meV_per_atom": 48, "magnetic_order": "antiferromagnetic"}, "notes_on_the_results": {"notes": ["The gap of these bands, 1.33 eV, is well under HSE06's, 2.59, but HSE06 can overstate the gaps of such compounds, so either may be the nearer.", "The magnetic cell is twice as large as the crystal's primitive cell. That folds the bands, so the next band can be the same one, brought from another wavevector."], "on_the_method": {"known_error": "We have no test on magnets or on bands as narrow as its electrons' and holes', whose masses depend strongly on the functional and the U, and whose real carriers often hop as small polarons."}}, "run_times": {"this_property": ["r²SCAN+U single point with band energies, 5 runs (18 atoms, 256 k-points, spin-polarised): from 29 s (bands at 84 k-points) to 89 s (bands at 320 k-points) on 16 vCPUs (AMD EPYC), summing to 5.0 min.", "BoltzTraP2, band interpolation and Boltzmann transport (18 atoms, 10 bands, 438 irreducible k-points): 9 s on 4 vCPUs (AMD EPYC).", "Together these used 81 vCPU-minutes."]}}